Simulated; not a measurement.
{"formula": "Bi3MnO7", "space_group": "Pm", "property": "electric field gradients and quadrupole couplings", "method": {"name": "r²SCAN+U (U = 1.7 eV on Mn)", "program": "dft", "known_error": "In our tests on 74 crystals, none a known magnet or with a U, 83 quadrupole couplings lay typically 10% from the measured ones, but small ones can be far off, and in four salts with nearly degenerate d orbitals Fe's Mössbauer splittings were mostly 1.6 to 3 times too large."}, "notes": ["The gradients are for atoms at rest. Vzz is the tensor's principal value of largest size. A coupling is the size of eQVzz/h, for the isotope's tabulated quadrupole moment Q (Stone, IAEA, INDC(NDS)-0833, 2021, and for Bi arXiv:2503.19488). A site's number counts its element's sites in the structure's order. The gradients are calculated with harder PAW data than usual, which can change the gradients at elements other than Bi by about a tenth.", "Spin–orbit coupling is left out, which can move the gradients at and beside Bi. In our tests it moved some heavy elements' by next to nothing, and Bi's in Bi₂Se₃ by over half.", "The gradients are those of the magnetic state, whose order, uneven filling of the orbitals or slight distortion can give a site a gradient or an asymmetry that the structure's symmetry forbids. Where it makes a site's atoms differ, the largest is given. An NQR line leaves out the hyperfine field of that order, which would split it.", "The remaining notes are on the crystal's structure and ground state.", "In our tests on oxides, the gap in r²SCAN with a U missed measured ones by 0.5 eV on average, and was about as often too wide as too narrow.", "r²SCAN+U can choose the wrong magnetic order, or give one to a crystal that really has none."], "caution": "Some of these results are doubtful; see the notes after them.", "structure": {"cell": {"a": 6.487, "b": 7.452, "c": 6.576, "beta": 106.5}, "sites": [["Bi", "1a", 0, 0, 0], ["Bi", "1a", 0.4125, 0, 0.5178], ["Bi", "1b", 0.4147, 0.5, 0.5872], ["Bi", "1b", 0.923, 0.5, 0.014], ["Bi", "2c", 0.8635, 0.2435, 0.4503], ["Mn", "2c", 0.4406, 0.2568, 0.0296], ["O", "1a", 0.0234, 0, 0.3417], ["O", "1a", 0.3844, 0, 0.0758], ["O", "1a", 0.768, 0, 0.6178], ["O", "1b", 0.0367, 0.5, 0.3376], ["O", "1b", 0.4772, 0.5, 0.9599], ["O", "1b", 0.7731, 0.5, 0.694], ["O", "2c", 0.1381, 0.2891, 0.9887], ["O", "2c", 0.3916, 0.2173, 0.7351], ["O", "2c", 0.5145, 0.2882, 0.3333], ["O", "2c", 0.7539, 0.2448, 0.0814]], "relaxed_in": "r²SCAN+U (U = 1.7 eV on Mn)", "starting_structure": "a calculated one from the Alexandria database"}, "values": {"sites": {"Bi1": {"Vzz_1e21_V_per_m2": -18.0, "asymmetry": 0.39, "Vzz_axis": "at 15° to its shortest bond (to O)", "isotope": "209Bi", "quadrupole_coupling_size_MHz": 183, "highest_NQR_line_MHz": 30.2}, "Bi2": {"Vzz_1e21_V_per_m2": -12.6, "asymmetry": 0.53, "Vzz_axis": "at 62° to its shortest bond (to O)", "isotope": "209Bi", "quadrupole_coupling_size_MHz": 129, "highest_NQR_line_MHz": 21.0}, "Bi3": {"Vzz_1e21_V_per_m2": 11.4, "asymmetry": 0.14, "Vzz_axis": "at 59° to its shortest bond (to O)", "isotope": "209Bi", "quadrupole_coupling_size_MHz": 116, "highest_NQR_line_MHz": 19.3}, "Bi4": {"Vzz_1e21_V_per_m2": -35.8, "asymmetry": 0.42, "Vzz_axis": "towards a neighbouring O", "isotope": "209Bi", "quadrupole_coupling_size_MHz": 365, "highest_NQR_line_MHz": 59.9}, "Bi5": {"Vzz_1e21_V_per_m2": -28.2, "asymmetry": 0.2, "Vzz_axis": "at 21° to its shortest bond (to O)", "isotope": "209Bi", "quadrupole_coupling_size_MHz": 288, "highest_NQR_line_MHz": 47.8}, "Mn": {"Vzz_1e21_V_per_m2": -3.11, "asymmetry": 0.39, "isotope": "55Mn", "quadrupole_coupling_size_MHz": 24.8, "highest_NQR_line_MHz": 7.23}, "O1": {"Vzz_1e21_V_per_m2": -3.0, "asymmetry": 0.7, "isotope": "17O", "quadrupole_coupling_size_MHz": 1.86, "highest_NQR_line_MHz": 0.516}, "O2": {"Vzz_1e21_V_per_m2": -7.67, "asymmetry": 0.95, "isotope": "17O", "quadrupole_coupling_size_MHz": 4.75, "highest_NQR_line_MHz": 1.27}, "O3": {"Vzz_1e21_V_per_m2": 1.07, "asymmetry": 0.99, "isotope": "17O", "quadrupole_coupling_size_MHz": 0.662, "highest_NQR_line_MHz": 0.175}, "O4": {"Vzz_1e21_V_per_m2": 11.0, "asymmetry": 0.06, "isotope": "17O", "quadrupole_coupling_size_MHz": 6.82, "highest_NQR_line_MHz": 2.05}, "O5": {"Vzz_1e21_V_per_m2": 8.36, "asymmetry": 0.87, "isotope": "17O", "quadrupole_coupling_size_MHz": 5.18, "highest_NQR_line_MHz": 1.4}, "O6": {"Vzz_1e21_V_per_m2": 12.0, "asymmetry": 0.38, "isotope": "17O", "quadrupole_coupling_size_MHz": 7.4, "highest_NQR_line_MHz": 2.16}, "O7": {"Vzz_1e21_V_per_m2": -9.45, "asymmetry": 0.97, "isotope": "17O", "quadrupole_coupling_size_MHz": 5.85, "highest_NQR_line_MHz": 1.56}, "O8": {"Vzz_1e21_V_per_m2": 7.39, "asymmetry": 0.92, "isotope": "17O", "quadrupole_coupling_size_MHz": 4.57, "highest_NQR_line_MHz": 1.23}, "O9": {"Vzz_1e21_V_per_m2": -5.63, "asymmetry": 0.73, "isotope": "17O", "quadrupole_coupling_size_MHz": 3.48, "highest_NQR_line_MHz": 0.964}, "O10": {"Vzz_1e21_V_per_m2": 5.01, "asymmetry": 0.81, "isotope": "17O", "quadrupole_coupling_size_MHz": 3.1, "highest_NQR_line_MHz": 0.846}}}, "ground_state": {"method": "r²SCAN+U", "program": "dft", "energy_above_hull_meV_per_atom": 54, "magnetic_order": "antiferromagnetic"}, "notes_on_the_results": {"notes": ["By Löwdin's projections, Bi1's p orbital along the axis of Vzz holds 0.57 electrons, and the two across it 0.51 each on average; Bi4's p orbital along the axis of Vzz holds 0.56 electrons, and the two across it 0.56 each on average; Bi5's p orbital along the axis of Vzz holds 0.60 electrons, and the two across it 0.53 each on average. These counts move charge from anions to cations, so they compare only between sites with like neighbours, and to about 0.03 electron. In our tests an imbalance of under 0.2 electron followed the gradient poorly.", "Where the asymmetry is near 1, Vzz's sign and axis say little.", "The remaining notes are on the crystal's structure and ground state.", "The crystal's relaxation began in space group C222_1 with 22 atoms in the primitive cell, and didn't keep that symmetry.", "Against the structure on which the magnetic orders were first compared, the lowest one's relaxation strains the crystal by up to 1.9% and shifts atoms by up to 0.87 Å.", "The ground state's band edges weren't searched for again with spin–orbit coupling, so its gap with that may be too wide."]}, "run_times": {"this_property": ["r²SCAN+U single point with electric field gradients (44 atoms, 75 k-points, spin-polarised, 800 eV cutoff): 23 min on 16 vCPUs (Intel Xeon).", "r²SCAN+U single point (44 atoms, 75 k-points, spin-polarised): 4.2 min on 16 vCPUs (AMD EPYC).", "Together these used 7.3 vCPU-hours."]}}